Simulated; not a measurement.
{"defect": "B in place of Si", "passivant": "H", "place": "3.7 Å into the 4H-SiC from interface 1, the Si face, (0001), of 4H-SiC under nitrided SiO₂", "stack": "nitrided SiO₂ on the polar faces of 4H-SiC", "series": ["H beside an impurity on one Si site of 4H-SiC (at Si136) in a stack of nitrided SiO₂ on the polar faces of 4H-SiC, by the impurity"], "model": "The clean cell has 283 atoms and is 11.1 × 11.1 Å in the plane. It repeats 15 Å of 4H-SiC and 12 Å of amorphous SiO₂, with no vacuum. In the plane the 4H-SiC has r²SCAN's lattice constant (a = 3.078 Å). The film is one small, fully bonded network of about 2.3 g/cm³, which stands in for the glass. It has five N atoms near interface 1, but its band edges and permittivity are taken as the pure oxide's. Interface 1 has six Si–O and five Si–N bonds to the film, with one C adatom on three Si. Interface 2 has three C–Si and three C–O bonds to the film, with eight threefold N atoms in place of C. The cell is one of 48 networks that were annealed by switching bonds under a model of springs, with three H atoms on chosen sorts of site. The learned potential PET-MAD relaxed the lowest, and r²SCAN chose among eight for a low energy, a clean gap, a small field in the channel and a usual density. The cell was aged until 47 anneals and pushes with PET-MAD proposed nothing that r²SCAN put 0.01 eV lower. r²SCAN then relaxed its atoms and its period. A real interface has many local structures, and this is only one.", "method": "Plane-wave PAW DFT in our DFT code, with waves that fade out about a cutoff of 510 eV and end at 561, the one k-point (¼, ¼, ¼) and 0.01 eV of Gaussian smearing. The meta-GGA r²SCAN and the screened hybrid HSE06 each relaxed all the atoms, at a fixed lattice. The learned potential PET-MAD, which knows no charge, relaxed 50 starts of the bare defect and 72 with the passivant, and proposed their forms. Rough neutral single points, and then the relaxed states' orbitals, suggested which charges could be stable with the Fermi level between about -0.2 and 3.4 eV on HSE06's scale below. No charge past ±4 was tried, nor past ±2 in a cell that differs from the clean one only by an O atom or an added H. r²SCAN relaxed the likeliest forms, and any that were built by rule, with the charge +1, 0, −1, −2 or −3 when bare and +2, +1, 0, −1 or −2 with the passivant. In each charge that the bare defect or the passivated one held, it also relaxed any new form among the lowest two that another learned potential found from those forms and 32 or more distortions. For the bare and the passivated defect that search had two rounds, whose starts and forms are counted together, repeats included. The second had more and other distortions, and handed up to twice as many forms to r²SCAN. HSE06 relaxed the lowest of them, and further starts. Each charge's lowest state was then solved again with a free spin and a search for lower electronic states. A charge counts only if it stays at the defect, and its periodic images are removed by this study's own solution of Komsa and Pasquarello's model for layered dielectrics. The single points are only of the charges that HSE06 holds. So small a cell can't show a shallow level. A layer's band edges are calculated apart, in the same functional on a k-mesh, and lined up by the potential at its inner atoms. They are the bulk material's, and lack a thin layer's confinement, though a monolayer's are those of the lone sheet. A crystal's have r²SCAN's shift from spin–orbit coupling, which nothing else has, and a glass's lie in the tails of its bands. No energy has vibrations or temperature.", "known_errors": "Against 10 measured activation energies of H₂'s reaction with dangling bonds and of the H's loss, with zero-point terms, HSE06 was 0.35 eV off on average (16% of their size). That missed our marks, but beat predicting no change between like cases. The others' mean misses were: HISS 0.36 eV (17%), r²SCAN 0.39 eV (18%). At the Si and Ge of a channel, its barriers counted from H₂ in the gas were on average 0.33 eV too low (21%), and its energies to free an H atom 0.48 eV too high (18%). Some of the measured barriers count from H₂ dissolved in the oxide, which could move that first error by 0.1 eV (6%) either way. Those are all in Si, SiGe, SiC or SiO₂, and no other material's, passivant's or step's energy was checked. r²SCAN's anharmonic X–H stretches were on average 2.6% from 12 measured ones, some of them on free surfaces. That failed our check, as it did no better between like cases than predicting no change. Against 10 measured levels of dangling bonds at Si and SiC under SiO₂, HSE06 was 0.58 eV off on average (28% of the gap). That failed our check, as it did no better between like cases than predicting no change. On Si its +1/0 levels were on average 0.31 eV too low (28%), and its 0/−1 levels 0.13 eV too high (12%). On SiC those of a C adatom over a second-layer C, which may not be the measured centre, were 2.01 eV too high (62%). On the hollow site, which was tried afterwards, its +1/0 level was 0.43 eV too low (13%), and its 0/−1 level 0.92 eV too high (28%). Against 46 measured levels of main-group defects in bulk crystals, placed in the middle of such stacks' channels, HSE06 gave a value for 43, and was 0.13 eV off on average (7% of the gap). That missed our marks, but beat predicting no change between like cases. Against 24 measured levels of transition metals placed likewise, HSE06 was 0.18 eV off on average (13% of the gap). That passed our check. Against 9 measured levels in insulators, which are less surely assigned, HSE06 gave a value for 7, and was 0.54 eV off on average (8% of the insulator's calculated gap), mostly too low. That missed our marks, but beat predicting no change between like cases. Against 36 measured valence offsets at insulators, HSE06 was 0.73 eV off on average (36% of their size), mostly too low. That missed our marks, but beat predicting no change between like cases. HSE06's isotropic hyperfine couplings were a median of 22% from 9 measured ones. That missed our marks, but beat predicting no change between like cases. A 4×4 k-mesh moved r²SCAN's formation energies of seven defects by up to 0.03 eV (about 1%) in a stack on Si that is 12 Å wide, and a Si vacancy's by 0.18 eV (about 5%) in one of 11 Å. The search for forms had one round unless the method says two, and it can miss a lower one, above all in a glass. After one round, a harder search put some charge over 0.1 eV lower in r²SCAN in 18 of 70 random defects, by 0.55 eV on average (19% of those formation energies) and up to 1.3. After two, a third round did so in 8 of 50 others, by 0.47 eV on average (23% of those formation energies) and up to 1.0. A state with fewer than two unpaired electrons had our DFT code's light search for lower electronic states, and its standard one lowered none of 180 such states. In 139 defects, VASP's r²SCAN levels on the same structures differed by 0.02 eV on average (0.8% of the first layer's HSE06 gap). In 73 cases drawn at random, a wider search from another seed found a passivated form over 0.1 eV lower in r²SCAN for 21, by up to 3.44 eV (74% of its binding energy). In 69 cases, VASP's r²SCAN binding energy on the same structures differed by 0.03 eV on average (0.5%).", "notes": ["The lone interstitial: In HSE06's charge +1 it brings the new bonds Si106–H284 and C121–H284. In HSE06's charge −1 it brings the new bonds Si76–H284, Si81–H284, Si87–H284 and Si116–H284.", "With the passivant: In HSE06's charge −1 the unpaired carrier is diffuse, with 51% of its spin near the defect and at most 19% on any atom, and the level 0/−1 lies near or past a band edge. So that may be a shallow state which this small cell confines, and whose depth it can't give.", "With the passivant: At a level outside the gap of 4H-SiC, one of the two charges would in time give its carrier to those bands. It stays at the defect here, since this thin cell's gap is wider or its own atoms hold it.", "The interstitial H that some binding energies count from isn't at the named place in every charge. In HSE06 its charge −1 lies 7.1 Å into the 4H-SiC."], "conventions": "Edges, levels and orbitals count from each functional's own valence edge of 4H-SiC, where that layer comes nearest to the bare defect, though a lone interstitial inside that layer counts from the edge at its own place. A built-in field makes that edge vary with depth, which moves any energy that changes the charge. A binding energy is what it takes to remove the passivant, and a reaction energy is negative where passivation gives energy off. An energy at an edge or at mid-gap has the Fermi level there in 4H-SiC, and each defect in its lowest held charge. Atoms keep their numbers in the clean stack, added ones follow those, and z runs across the layers. Each near atom is at its periodic image nearest the defect, so a bond may cross the cell's edge. An IAO charge is an atom's charge in our DFT code's intrinsic atomic orbitals.", "band_edges_eV": {"HSE06": {"4H-SiC": {"valence": 0.0, "conduction": 3.13}, "amorphous SiO₂": {"valence": -2.52, "conduction": 4.96}}, "HISS": {"4H-SiC": {"valence": 0.0, "conduction": 3.67}, "amorphous SiO₂": {"valence": -2.9, "conduction": 5.65}}, "TASK": {"4H-SiC": {"valence": 0.0, "conduction": 2.96}, "amorphous SiO₂": {"valence": -2.34, "conduction": 6.16}}, "r²SCAN": {"4H-SiC": {"valence": 0.0, "conduction": 2.6}, "amorphous SiO₂": {"valence": -2.08, "conduction": 4.28}}, "G₀W₀ from HSE06, in the bulk crystal, on HSE06's scale, with no like correction to the defect's levels": {"known_error": "G₀W₀'s edges aren't shown to be better than the hybrids'. It has no vertex terms or vibrations, its gap of Si is 1.41 eV, or 26% over the 1.12 measured at room temperature, and a start from r²SCAN made seven crystals' gaps 6 to 15% narrower.", "4H-SiC": {"valence": -0.68, "conduction": 3.01}}}, "binding_energy_eV": {"against a free H atom": {"with both in charge 0": {"HSE06": 3.86, "HISS": 3.86, "r²SCAN": 3.8}, "with both in charge −1": {"HSE06": 1.34, "HISS": 1.23, "r²SCAN": 1.53}, "at the valence edge": {"HSE06": 3.86, "HISS": 3.86, "r²SCAN": 3.8}, "at mid-gap": {"HSE06": 3.27, "HISS": 3.47, "r²SCAN": 3.2}, "at the conduction edge": {"HSE06": 1.71, "HISS": 1.64, "r²SCAN": 1.9}}, "against interstitial H, as found at one place 4.9 Å into the 4H-SiC": {"at the valence edge, where HSE06 gives that the charge +1": {"HSE06": 2.2, "r²SCAN": 2.47}, "at mid-gap, where HSE06 gives that the charge +1": {"HSE06": 3.19, "r²SCAN": 3.18}, "at the conduction edge, where HSE06 gives that the charge −1": {"HSE06": 0.48, "r²SCAN": 0.75}}}, "reaction_energy_at_mid-gap_eV": {"exchanging atoms with H₂ molecules": {"HSE06": -1.01, "HISS": -1.21, "r²SCAN": -0.86}}, "effect on the gap of 4H-SiC": {"bare, it has a deep level in the gap; with the passivant, it is neutral across the gap": ["HSE06", "HISS", "TASK", "r²SCAN"]}, "lowest_held_charges_as_the_Fermi_level_rises_through_that_gap": {"bare": {"HSE06": ["0", "−1"], "HISS": ["0", "−1"], "TASK": ["0", "−1"], "r²SCAN": ["0", "−1"]}, "passivated": {"HSE06": ["0"], "HISS": ["0"], "TASK": ["0"], "r²SCAN": ["0"]}}, "charge_transition_levels_eV": {"bare": {"0/−1": {"HSE06": 0.98, "HISS": 1.45, "TASK": 0.7, "r²SCAN": 0.7}}, "passivated": {"0/−1": {"HSE06": 3.51, "HISS": 4.08, "TASK": 3.31, "r²SCAN": 2.97}}}, "agreement_of_the_functionals": {"spread_of_the_binding_energy_at_mid-gap": "0.27 eV, or 8% of HSE06's binding energy", "all_give_the_reaction_with_the_elements_one_sign": true}, "bare_at_mid-gap_in_HSE06": [{"charge": "−1", "net_spin_moment_mu_B": 0, "atoms": [{"atom": "B284", "bonds_angstrom": {"C131": 1.736, "C121": 1.74, "C122": 1.747, "C151": 1.965}, "bond_angles_degrees": [108.7, 108.7, 109.1, 109.4, 109.9, 111.0], "iao_charge": 0.09}], "new_bonds_angstrom": {"C121–B284": 1.74, "C122–B284": 1.75, "C131–B284": 1.74, "C151–B284": 1.97}, "largest_move_of_a_host_atom_angstrom": {"within 5 Å": 0.13, "beyond": 0.04}, "included_correction_for_periodic_images_eV": 0.07}], "passivated_in_HSE06": [{"charge": "0", "net_spin_moment_mu_B": 0, "atoms": [{"atom": "B284", "bonds_angstrom": {"C122": 1.626, "C131": 1.635, "C121": 1.638}, "bond_angles_degrees": [118.9, 119.2, 120.0], "iao_charge": 0.18}, {"atom": "H285", "bonds_angstrom": {"C151": 1.107}, "iao_charge": 0.18}], "new_bonds_angstrom": {"C121–B284": 1.64, "C122–B284": 1.63, "C131–B284": 1.64, "C151–H285": 1.11}, "largest_move_of_a_host_atom_angstrom": {"within 5 Å": 0.38, "beyond": 0.12}, "included_correction_for_periodic_images_eV": 0.0, "near_atoms_angstrom": {"B284": [0.02, -0.01, -0.92], "H285": [-0.02, 0.01, 0.92], "C121": [-1.56, -0.45, -1.03], "C131": [1.18, -1.15, -1.0], "C122": [0.44, 1.55, -1.12], "C151": [-0.01, 0.04, 2.03], "Si166": [-1.24, 1.48, 2.15], "Si167": [1.77, 0.51, 2.28], "Si172": [-0.45, -1.75, 2.33], "Si150": [-2.08, -2.16, -0.37], "Si144": [-2.9, 0.76, -0.41], "Si139": [2.09, 2.16, -0.37], "Si147": [2.93, -0.72, -0.37], "Si137": [-0.84, 2.89, -0.69], "C152": [-0.83, 2.9, 1.04], "Si116": [1.28, -1.24, -2.92], "Si106": [-1.69, -0.49, -2.94], "Si107": [0.45, 1.69, -2.99], "C91": [0.01, -0.02, -3.61]}}, {"charge": "−1", "net_spin_moment_mu_B": 1, "atoms": [{"atom": "B284", "bonds_angstrom": {"C131": 1.648, "C122": 1.648, "C121": 1.65}, "bond_angles_degrees": [118.2, 119.1, 119.4], "iao_charge": -0.01}, {"atom": "H285", "bonds_angstrom": {"C151": 1.125}, "iao_charge": 0.18}], "new_bonds_angstrom": {"C121–B284": 1.65, "C122–B284": 1.65, "C131–B284": 1.65, "C151–H285": 1.13}, "largest_move_of_a_host_atom_angstrom": {"within 5 Å": 0.42, "beyond": 0.14}, "hirshfeld_spins": {"B284": 0.19, "C151": 0.04, "Si116": 0.03, "Si106": 0.03}, "hyperfine_couplings_MHz": [{"atom": "B284", "isotope": "B-11", "isotropic": 41.8, "principal_values": [22.4, 22.4, 80.5]}, {"atom": "C151", "isotope": "C-13", "isotropic": 62.9, "principal_values": [57.9, 58.0, 72.7]}, {"atom": "Si106", "isotope": "Si-29", "isotropic": -34.2, "principal_values": [-39.4, -31.9, -31.3]}, {"atom": "Si107", "isotope": "Si-29", "isotropic": -33.4, "principal_values": [-38.5, -31.0, -30.7]}], "localised_orbitals": [{"eV": 3.5, "spin": "up", "filling": 1.0, "share_on_the_near_atoms": 0.5, "largest_shares": {"B284": 0.17, "H285": 0.06, "C151": 0.04, "Si116": 0.03}}], "included_correction_for_periodic_images_eV": 0.04}], "hydrogen's_vibrations_in_r²SCAN": {"charge": "0", "stretches_with_only_that_bond's_atoms_moving_per_cm": [{"bond": "C151–H285", "length_angstrom": 1.108, "with_H": {"harmonic": 2856, "anharmonic_fundamental": 2711}, "with_D": {"harmonic": 2097, "anharmonic_fundamental": 2018}}], "harmonic_modes_of_its_H_with_all_other_atoms_held_per_cm": [822, 865, 2770], "their_zero_point_energy_eV": {"H": 0.276, "D": 0.195}}, "higher_forms_with_the_passivant": {"charge 0": {"r²SCAN": [{"eV_higher": 0.93, "net_spin_moment_mu_B": 0, "new_bonds_angstrom": {"C121–B284": 1.66, "C122–H285": 1.09, "C131–B284": 1.64, "C151–B284": 1.72}}, {"eV_higher": 1.12, "net_spin_moment_mu_B": 0, "new_bonds_angstrom": {"C121–H285": 1.09, "C122–B284": 1.66, "C131–B284": 1.64, "C151–B284": 1.74, "B284–H285": 1.55}}]}, "charge −1": {"r²SCAN": [{"eV_higher": 0.56, "net_spin_moment_mu_B": 1, "new_bonds_angstrom": {"C121–B284": 1.69, "C122–H285": 1.1, "C131–B284": 1.68, "C151–B284": 1.75}}, {"eV_higher": 0.68, "net_spin_moment_mu_B": 1, "new_bonds_angstrom": {"C121–H285": 1.1, "C122–B284": 1.69, "C131–B284": 1.68, "C151–B284": 1.77}}]}}, "charges_tried_and_not_held_with_the_passivant": {"HSE06": {"−2": "an electron lay in the stack's own empty states, wholly or in part"}, "r²SCAN": {"+2": "a hole lay in the stack's own filled states, wholly or in part", "+1": "a hole lay in the stack's own filled states, wholly or in part"}}, "run_times": ["r²SCAN relaxation in our DFT code, 20 runs (283 to 284 atoms): 42 to 168 s each on 16 vCPUs (AMD EPYC).", "search of the defect's forms with the learned potential PET-MAD, 6 runs (283 to 284 atoms): 266 to 948 s each on 16 vCPUs (AMD EPYC, Intel Xeon).", "r²SCAN single point with a search for lower states in our DFT code, 4 runs (283 to 284 atoms): 96 to 129 s each on 16 vCPUs (AMD EPYC).", "r²SCAN rough single points on the proposed forms in our DFT code, 17 runs (283 to 284 atoms): 25 to 125 s each on 16 vCPUs (AMD EPYC, AMD EPYC 9755, Intel Xeon, Intel Xeon 6975P-C).", "r²SCAN relaxation in our DFT code, 36 runs (283 to 284 atoms): 11 to 29 s each on one H100.", "relaxations with a learned potential, and not DFT, 14 runs (283 to 284 atoms): 4 to 13 s each on one shared H100.", "r²SCAN single point with a search for lower states in our DFT code, 4 runs (283 to 284 atoms): 11 to 16 s each on one H100.", "HSE06 relaxation in our DFT code, 6 runs (283 to 284 atoms): 188 to 584 s each on 16 vCPUs (AMD EPYC).", "HSE06 single point with a search for lower states in our DFT code, 6 runs (283 to 284 atoms): 31 to 46 s each on one H100.", "HSE06 relaxation in our DFT code, 7 runs (283 to 284 atoms): 14 to 29 s each on one H100.", "HISS single point with a search for lower states in our DFT code, 4 runs (283 to 284 atoms): 50 to 67 s each on one H100.", "HISS single point with a search for lower states in our DFT code (283 atoms): 56 s on one H200.", "TASK single point with a search for lower states in our DFT code, 4 runs (283 to 284 atoms): 13 to 14 s each on one H100.", "TASK single point with a search for lower states in our DFT code (283 atoms): 86 s on 16 vCPUs (AMD EPYC).", "r²SCAN displacements of hydrogen in our DFT code (284 atoms): 471 s on 16 vCPUs (Intel Xeon 6975P-C).", "HSE06 relaxation in our DFT code (284 atoms): 21 s on one H200.", "HSE06 single point with a search for lower states in our DFT code, 2 runs (284 atoms): 29 to 39 s each on one H200."]}